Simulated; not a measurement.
{"formula": "LaAg3S3", "space_group": "R-3", "property": "Bader charges", "method": {"name": "r²SCAN, with Bader's analysis of the density", "program": "our DFT code", "known_error": "In our tests on over 100 crystals, our DFT code's and VASP's mean charges of an element differed by 0.01 e in the median, and by about 0.3 e at most, in perchlorates, where our DFT code's match a calculation with all the electrons."}, "notes": ["A Bader charge is not an oxidation state: in a salt it's usually smaller, and in an alloy it also counts how the atoms share the space.", "Our own script averages the atoms' charges, and gives any maximum of the density on a bond between two like atoms of a non-metal or metalloid to those atoms.", "The remaining notes are on the crystal's structure and ground state.", "r²SCAN puts Cu's and Ag's filled d levels too high, so such a compound's gap is typically 0.6 to 1.1 eV too narrow, and can close."], "values": {"mean_charges_e": {"Ag": 0.38, "La": 1.88, "S": -1.0}, "mean_basin_volumes_Å3": {"Ag": 20.5, "La": 20.6, "S": 25.8}}, "structure": {"cell": {"a": 7.349, "c": 20.6}, "sites": [["Ag", "18f", 0.0022, 0.3215, 0.1234], ["La", "6c", 0, 0, 0.3337], ["S", "18f", 0.0016, 0.348, 0.9212]], "relaxed_in": "r²SCAN", "starting_structure": "a calculated one from the Alexandria database"}, "ground_state": {"method": "r²SCAN", "program": "our DFT code", "energy_above_hull_meV_per_atom": 37, "magnetic_order": "none"}, "run_times": {"this_property": ["Our DFT code, r²SCAN single point with Bader charges (14 atoms, 5×5×5 k-mesh): 22 s on 4 vCPUs (AMD EPYC)."]}}